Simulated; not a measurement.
{"formula": "MgB2O4", "space_group": "C2/c", "property": "elastic stiffness", "method": {"name": "r²SCAN, from the stresses under strains of about 1% with the atoms relaxed, at 0 K", "program": "dft", "known_error": "In our tests of r²SCAN on semiconductors and insulators without moments, the bulk modulus was typically 6% from the measured one (167 crystals), and the shear modulus 4%, mostly too high (57)."}, "notes": ["The constants are the independent ones, in Voigt's notation, with x along a and y in the plane of a and b.", "The first three moduli are a polycrystal's, as Hill's means of Reuss's and Voigt's bounds, and they give the sound speeds and the Debye temperature. The hydrostatic bulk modulus is a single crystal's, in the limit of zero pressure. The minimum conductivity is Cahill's estimate of what vibrations alone would carry in the same solid fully disordered, at high temperature, and isn't the crystal's.", "An elastically stable crystal can still have unstable vibrations.", "The remaining notes are on the crystal's structure and ground state.", "The gap in r²SCAN is typically 20 to 30% too narrow, by our tests."], "values": {"bulk_modulus_GPa": 166, "shear_modulus_GPa": 102, "young_modulus_GPa": 253, "poisson_ratio": 0.25, "elastically_stable": true, "elastic_constants_GPa": {"C11": 321, "C12": 74.5, "C13": 79.9, "C22": 257, "C23": 134, "C33": 417, "C44": 163, "C55": 103, "C66": 63.8, "C15": -12.0, "C25": -32.8, "C35": -59.2, "C46": -42.4}, "density_g_per_cm3": 3.33, "hydrostatic_bulk_modulus_GPa": 157, "bulk_modulus_bounds_GPa": [157, 175], "shear_modulus_bounds_GPa": [90.1, 113], "universal_anisotropy_index": 1.4, "bulk_over_shear_modulus": 1.63, "young_moduli_along_x_y_z_GPa": [294, 204, 324], "linear_compressibilities_along_x_y_z_per_TPa": [2.2, 2.8, 1.35], "longitudinal_sound_speed_km_per_s": 9.51, "transverse_sound_speed_km_per_s": 5.52, "mean_sound_speed_km_per_s": 6.13, "debye_temperature_K": 919, "minimum_lattice_thermal_conductivity_W_per_m_K": 2.9}, "structure": {"cell": {"a": 9.274, "b": 5.597, "c": 4.439, "beta": 108.08}, "sites": [["Mg", "4e", 0, 0.1691, 0.25], ["B", "8f", 0.188, 0.392, 0.879], ["O", "8f", 0.1394, 0.4131, 0.538], ["O", "8f", 0.143, 0.151, 0.9774]], "relaxed_in": "r²SCAN", "starting_structure": "a calculated one from the Open Quantum Materials Database"}, "ground_state": {"method": "r²SCAN", "program": "dft", "energy_above_hull_meV_per_atom": 34, "magnetic_order": "none"}, "run_times": {"this_property": ["r²SCAN relaxation in a fixed cell for the elastic constants, 3 runs (14 atoms, 189 k-points): from 10 s (1 step) to 28 s (5 steps) on 4 vCPUs, summing to 50 s.", "r²SCAN relaxation in a fixed cell for the elastic constants, 3 runs (14 atoms, 189 k-points, 5 steps): 3 s each on one H100 GPU, summing to 10 s.", "r²SCAN relaxation in a fixed cell for the elastic constants, 3 runs (14 atoms, 189 k-points, 5 steps): 11 to 15 s each on 16 vCPUs, summing to 37 s.", "Together these used 13 vCPU-minutes and 10 s of an H100."]}}